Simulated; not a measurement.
{"formula": "La2Sn3Bi3", "space_group": "Pmmm", "property": "orbital make-up of the electronic states", "method": {"name": "r²SCAN+rVV10, with Löwdin's projections of the states", "program": "our DFT code", "known_error": "In our tests on 61 crystals, our DFT code and VASP agreed within 0.05 eV on a centre and 1 point on a share nine times in ten, but another choice of orbitals often changes a share by 10 to 60% of itself, and typically moves a centre by 0.1 eV, or by 0.3 for an early metal's d and 0.7 for a metal's p."}, "notes": ["Our DFT code projects the states on free atoms' orbitals, made orthogonal by Löwdin's method, and our own script averages over energy, so counts and shares are approximate.", "A shell's centre is the mean energy of the middle 80% of its filled states, over all its element's atoms, and its marks are the means around their 10% and 90% points. Its count includes its share of the bonds, so a formally empty shell has one too.", "Energies are from the Fermi level, and states are counted down to −12 eV, or −17 for La 5d, Sn 5s, Sn 5p, Bi 6s and Bi 6p. A shell may have gaps between its marks, so its centre is a mean and needn't be a level. Weight in a distant band can pull a mark far out, and the centre too.", "Densities of states are of both spins, and are converged to about 5%, except beside narrow peaks and in dips. Those at the Fermi level are averaged over about 0.1 eV, so beside a steep edge they take in its tail.", "The rest of the states lies in shells that aren't named, such as most elements' outer s, or in no orbital, as between the atoms. Most metals' empty p shells aren't projected on, so their neighbours' counts and shares take in part of that weight.", "The d shell of La is wide enough to take in part of the neighbours' states, so its weight in the filled states and at the Fermi level can be too high.", "The f shell of La is empty in the free atom, so its count is mixed in from other states, and its weight in the filled states and at the Fermi level depends much on the projection.", "These states are calculated without spin–orbit coupling, which would split Bi 6p and Sn 5p."], "values": {"filled_shells": {"La 5d": {"electrons_per_atom": 2.2, "centre_eV": -2.86, "lower_mark_eV": null, "upper_mark_eV": -0.5}, "La 4f": {"electrons_per_atom": 0.2, "centre_eV": -1.11, "lower_mark_eV": -4.1, "upper_mark_eV": -0.1}, "Sn 5s": {"electrons_per_atom": 1.6, "centre_eV": -6.94, "lower_mark_eV": -8.7, "upper_mark_eV": -2.2}, "Sn 5p": {"electrons_per_atom": 2.4, "centre_eV": -2.61, "lower_mark_eV": -6.9, "upper_mark_eV": -0.5}, "Bi 6s": {"electrons_per_atom": 1.7, "centre_eV": -10.94, "lower_mark_eV": -12.0, "upper_mark_eV": -6.0}, "Bi 6p": {"electrons_per_atom": 3.1, "centre_eV": -2.69, "lower_mark_eV": -5.8, "upper_mark_eV": -0.6}}, "states_at_the_fermi_level_per_eV_per_atom": 0.64, "mean_states_per_eV_per_atom_in_ranges_from_the_fermi_level": {"−1.5 to 0 eV": 0.52, "−0.3 to 0 eV": 0.62, "0 to 0.3 eV": 0.62, "0 to 1.5 eV": 0.55}, "shares_at_the_fermi_level_percent": {"Sn 5p": 31, "Bi 6p": 29, "La 5d": 19, "La 4f": 8, "Sn 5s": 6, "Bi 6s": 3, "the rest": 4}, "states_at_the_fermi_level_per_eV_per_atom_of_its_element": {"La 5d": 0.48, "La 4f": 0.21, "Sn 5s": 0.094, "Sn 5p": 0.53, "Bi 6s": 0.044, "Bi 6p": 0.5}}, "structure": {"cell": {"a": 4.667, "b": 4.935, "c": 10.128}, "sites": [["La", "2q", 0, 0, 0.2427], ["Sn", "1b", 0.5, 0, 0], ["Sn", "1e", 0, 0.5, 0], ["Sn", "1g", 0, 0.5, 0.5], ["Bi", "1d", 0.5, 0, 0.5], ["Bi", "2t", 0.5, 0.5, 0.2418]], "relaxed_in": "r²SCAN+rVV10", "starting_structure": "a calculated one, made by putting other elements into a structure from the Materials Project or the Crystallography Open Database and relaxing it with the learned potential PET-OMat"}, "ground_state": {"method": "r²SCAN+rVV10", "program": "our DFT code", "energy_above_hull_meV_per_atom": 57, "magnetic_order": "none"}, "notes_on_the_results": {"notes": ["Part of La 5d lies far down, among the s bands, which pull its lower mark down to −8.7 eV, so that isn't given as a value.", "Within 1.5 eV of the Fermi level the density of states, per eV and atom and averaged over about 0.1 eV, is highest (0.67) at the upper end of that range. Within 1.5 eV of the Fermi level it is lowest (0.43) at −1.30 eV."]}, "run_times": {"this_property": ["Our DFT code, r²SCAN+rVV10 single point with density of states (8 atoms, 224 k-points, 1,274-point k-mesh for the density of states): 31 s on 16 vCPUs (AMD EPYC)."]}}